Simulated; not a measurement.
{"formula": "ZrV6Ge6", "space_group": "P6/mmm", "property": "Bader charges", "method": {"name": "r²SCAN, with Bader's analysis of the density", "program": "our DFT code", "known_error": "In our tests on over 100 crystals, our DFT code's and VASP's mean charges of an element differed by 0.01 e in the median, and by about 0.3 e at most, in perchlorates, where our DFT code's match a calculation with all the electrons."}, "notes": ["Sites are numbered by element in the order of the structure's list, and are given only where an element's atoms differ by 0.05 e or more.", "A Bader charge is not an oxidation state: in a salt it's usually smaller, and in an alloy it also counts how the atoms share the space.", "Our own script averages the atoms' charges, and gives any maximum of the density on a bond between two like atoms of a non-metal or metalloid to those atoms.", "Electrons between the atoms, as in an electride, count as an atom's unless the density has a maximum there."], "values": {"mean_charges_e": {"Zr": 1.51, "V": 0.68, "Ge": -0.93}, "charges_of_unlike_sites_e": {"Ge1": -1.28, "Ge2": -0.66, "Ge3": -0.86}, "mean_basin_volumes_Å3": {"Zr": 14.6, "V": 11.0, "Ge": 18.8}}, "structure": {"cell": {"a": 5.16, "c": 8.406}, "sites": [["Zr", "1a", 0, 0, 0], ["V", "6i", 0.5, 0, 0.2494], ["Ge", "2c", "1/3", "2/3", 0], ["Ge", "2d", "1/3", "2/3", 0.5], ["Ge", "2e", 0, 0, 0.3382]], "relaxed_in": "r²SCAN", "starting_structure": "a calculated one from the Open Quantum Materials Database"}, "ground_state": {"method": "r²SCAN", "program": "our DFT code", "energy_above_hull_meV_per_atom": 0, "magnetic_order": "none"}, "run_times": {"this_property": ["Our DFT code, r²SCAN single point with Bader charges (13 atoms, 600 k-points): 42 s on 4 vCPUs (AMD EPYC)."]}}